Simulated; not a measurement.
{"formula": "Mn2RhGa", "space_group": "F-43m", "property": "surface energy and work function", "of": {"face": "(1 1 1)", "terminations": ["Mn, with Ga at 0.88 Å beneath it as cut", "Mn, with Rh at 0.88 Å beneath it as cut"]}, "method": {"name": "r²SCAN on a slab", "program": "dft", "known_error": "In our r²SCAN tests on four faces of Fe and Ni, work functions were 0.25 to 1.0 eV too low, and Fe's mean surface energy matched measurement; other magnets' are untested."}, "notes": ["The slab was started in the crystal's magnetic order, and no other was tried at the face.", "The surface stress is rough: in our test on one face of a metal, it went from 0.8 to 1.9 N/m with the mesh and the thickness.", "The moments are sizes, for each element's outermost atoms, however deep those lie. Each is within a sphere whose radius is about 0.4 of its atom's shortest bond, so a change in that bond at the face changes the value by that alone.", "The cut breaks 25.2 Mn–Ga (2.62 to 3.03 Å), 25.2 Mn–Rh (2.62 to 3.03 Å), 18.9 Mn–Mn (2.62 Å) and 6.3 Rh–Ga (2.62 Å) bonds per nm², for the two new faces together.", "The slab's two sides differ, so its energy and stress are their means, and any pair of numbers is in the order of the terminations.", "The slab is bare and stoichiometric. A learned potential (PET-OMat) chose its cut and starting positions, from which r²SCAN relaxed it, with its middle held. A reconstruction may have been missed, and no other thickness was tried.", "The remaining notes are on the crystal's structure and ground state.", "r²SCAN can give a metal moments that are too large, or that the real one lacks, and can choose the wrong order.", "r²SCAN's large moments on Mn made several metals' volumes over 5% too large in our tests."], "structure": {"cell": {"a": 6.059}, "sites": [["Mn", "4a", 0, 0, 0], ["Mn", "4c", 0.25, 0.25, 0.25], ["Rh", "4b", 0.5, 0.5, 0.5], ["Ga", "4d", 0.75, 0.75, 0.75]], "relaxed_in": "r²SCAN", "starting_structure": "a calculated one from the Alexandria database", "slab": {"atoms": 12, "thickness_A": 10.5, "surface_cell": {"a": 4.28, "b": 4.28, "gamma": 120.0}}}, "values": {"mean_surface_energy_J_per_m2": 1.62, "work_function_eV": [3.3, 3.44], "mean_tensile_surface_stress_averaged_over_directions_N_per_m": 1.7, "outer_atoms_move_out_from_slab_middle_A": [{"Mn": -0.19}, {"Mn": 0.03}], "moment_within_spheres_of_topmost_atoms_μB": [{"Mn": 3.94}, {"Mn": 4.19}], "their_moment_within_spheres_in_the_crystal_μB": [{"Mn": 3.56}, {"Mn": 3.85}]}, "ground_state": {"method": "r²SCAN", "program": "dft", "energy_above_hull_meV_per_atom": 4, "magnetic_order": "ferrimagnetic"}, "run_times": {"this_property": ["The learned potential PET-OMat, first guess at the structure, which DFT may not use (4 atoms): 11 s on 4 vCPUs (AMD EPYC).", "The learned potential PET-OMat, screening and relaxations of candidate slabs, 3 runs (at most 96 atoms): from 22 s (1 face) to 93 s (8 faces) on 16 vCPUs (AMD EPYC), summing to 2.4 min.", "r²SCAN relaxation in a fixed cell, 3 runs (spin-polarised, cell with vacuum): from 17 s (12 atoms, 81 k-points, 5 steps) to 66 s (16 atoms, 81 k-points, 5 steps) on 16 vCPUs, summing to 2.0 min.", "r²SCAN single point, 3 runs (spin-polarised, cell with vacuum): from 16 s (12 atoms, 169 k-points) to 41 s (20 atoms, 117 k-points) on 16 vCPUs (AMD EPYC), summing to 95 s.", "r²SCAN single point, 3 runs (4 atoms, spin-polarised): from 2.4 min (3,211 k-points) to 4.7 min (3,627 k-points) on 4 vCPUs (Intel Xeon), summing to 9.9 min.", "Together these used 2.3 vCPU-hours.", "These runs were for 3 cuts of its faces together."]}}